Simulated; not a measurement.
{"formula": "KLiZnP2O7", "space_group": "Pmc2_1", "property": "Bader charges", "method": {"name": "r²SCAN, with Bader's analysis of the density", "program": "our DFT code", "known_error": "In our tests on over 100 crystals, our DFT code's and VASP's mean charges of an element differed by 0.01 e in the median, and by about 0.3 e at most, in perchlorates, where our DFT code's match a calculation with all the electrons."}, "notes": ["Sites are numbered by element in the order of the structure's list, and are given only where an element's atoms differ by 0.05 e or more.", "A Bader charge is not an oxidation state: in a salt it's usually smaller, and in an alloy it also counts how the atoms share the space.", "Our own script averages the atoms' charges, and gives any maximum of the density on a bond between two like atoms of a non-metal or metalloid to those atoms.", "The remaining notes are on the crystal's structure and ground state.", "The gap in r²SCAN is typically 20 to 30% too narrow, by our tests."], "values": {"mean_charges_e": {"K": 0.91, "Li": 0.9, "Zn": 1.39, "P": 3.87, "O": -1.56}, "charges_of_unlike_sites_e": {"O1": -1.61, "O2": -1.61, "O3": -1.53, "O4": -1.59, "O5": -1.55, "O6": -1.55, "O7": -1.52, "O8": -1.59}, "mean_basin_volumes_Å3": {"K": 21.9, "Li": 3.0, "Zn": 10.8, "P": 2.9, "O": 17.0}}, "structure": {"cell": {"a": 12.424, "b": 5.054, "c": 10.24}, "sites": [["K", "2a", 0, 0.0097, 0], ["K", "2b", 0.5, 0.5075, 0.2757], ["Li", "4c", 0.2509, 0.4632, 0.9868], ["Zn", "4c", 0.2493, 0.0387, 0.2835], ["P", "4c", 0.1174, 0.4733, 0.7304], ["P", "4c", 0.3825, 0.0307, 0.5359], ["O", "2a", 0, 0.4493, 0.2879], ["O", "2b", 0.5, 0.0592, 0.9835], ["O", "4c", 0.1245, 0.172, 0.7423], ["O", "4c", 0.1265, 0.4252, 0.0934], ["O", "4c", 0.1951, 0.391, 0.3256], ["O", "4c", 0.3057, 0.1173, 0.9443], ["O", "4c", 0.3747, 0.078, 0.1749], ["O", "4c", 0.3735, 0.3259, 0.5269]], "relaxed_in": "r²SCAN", "starting_structure": "a calculated one from the Materials Project"}, "ground_state": {"method": "r²SCAN", "program": "our DFT code", "energy_above_hull_meV_per_atom": 0, "magnetic_order": "none"}, "run_times": {"this_property": ["Our DFT code, r²SCAN single point with Bader charges (48 atoms, 72 k-points): 47 s on 16 vCPUs (AMD EPYC)."]}}